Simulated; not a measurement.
{"formula": "K4Ac3CdO8", "space_group": "C2/m", "property": "relaxed structure and formation energy", "method": {"name": "r²SCAN", "program": "dft", "known_error": "On oxides and halides in our tests, it missed measured formation enthalpies by 0.07 eV per atom and volumes by 1% on average."}, "notes": ["A learned potential took the relaxation's first steps, and DFT finished it. No distortion of lower symmetry was looked for, except any that an order of spins or orbitals brings, so the crystal may be unstable against one.", "The values with spin–orbit coupling rest on a further run, with no atom moved and the spins started along c. All the others leave it out.", "The hull is built from a list of measured and predicted phases of these elements, in the same method. Most of those were relaxed by a learned potential and then loosely by DFT, which in a few left the potential's cell as it was.", "The states at the Fermi level are averaged over about 0.1 eV.", "A label such as K1 counts that element's sites, in the structure's order.", "The formation energy is relative to bcc K, hcp Cd, fcc Ac and O₂ molecules.", "Our list of phases has no other structure of this formula, so none was compared.", "Actinium has no stable isotope, so this crystal is radioactive.", "r²SCAN can give a metal moments that are too large, or that the real one lacks, and can choose the wrong order."], "caution": "Some of these results are doubtful; see the notes after them.", "structure": {"cell": {"a": 13.183, "b": 7.382, "c": 7.543, "beta": 123.58}, "sites": [["K", "2a", 0, 0, 0], ["K", "2b", 0, 0.5, 0], ["K", "4e", 0.25, 0.25, 0], ["Cd", "2c", 0, 0, 0.5], ["Ac", "2d", 0, 0.5, 0.5], ["Ac", "4f", 0.25, 0.25, 0.5], ["O", "4i", 0.257, 0, 0.7233], ["O", "4i", 0.2711, 0, 0.2992], ["O", "8j", 0.0173, 0.2337, 0.3084]], "relaxed_in": "r²SCAN", "before_relaxation": {"source": "a calculated one from the Alexandria database", "space_group": "C2/m", "cell": {"a": 13.22, "b": 7.442, "c": 7.654, "beta": 123.73}, "sites": [["K", "2a", 0, 0, 0], ["K", "2b", 0, 0.5, 0], ["K", "4e", 0.25, 0.25, 0], ["Cd", "2c", 0, 0, 0.5], ["Ac", "2d", 0, 0.5, 0.5], ["Ac", "4f", 0.25, 0.25, 0.5], ["O", "4i", 0.2483, 0, 0.7134], ["O", "4i", 0.2691, 0, 0.3011], ["O", "8j", 0.0171, 0.2448, 0.3044]]}}, "values": {"formation_energy_eV_per_atom": -2.305, "energy_above_hull_meV_per_atom": 81, "cohesive_energy_eV_per_atom": 4.67, "band_gap_eV": 0.0, "states_at_fermi_level_per_eV_per_atom": 0.49, "unenhanced_sommerfeld_coefficient_mJ_per_K2_per_mol_of_atoms": 1.14, "density_g_per_cm3": 5.85, "volume_Å3_per_atom": 19.11, "magnetic_order": "ferromagnetic", "kind_of_order_is_decided_in_this_method": false, "net_moment_μB_per_formula_unit": 1.0, "formation_energy_with_spin_orbit_eV_per_atom": -2.312, "band_gap_with_spin_orbit_eV": 0.0, "states_at_fermi_level_with_spin_orbit_per_eV_per_atom": 0.55, "dimensions_of_bonding": 3, "is_polar": false, "nearest_neighbours_Å": {"Cd–O": 2.34, "Ac–O": 2.47, "K–O": 2.69}, "neighbours": {"K1, K2 and K3": "6 O at 2.69 to 2.99 Å [KO₆ octahedron, uneven bonds, angles 76 to 104°]", "Cd": "6 O (4 at 2.34 and 2 at 2.83 Å) [CdO₆ octahedron, uneven bonds, angles 83 to 97°]", "Ac1 and Ac2": "6 O at 2.47 to 2.57 Å [AcO₆ octahedron, angles 78 to 102°]", "O1": "2 Ac at 2.47 Å, 3 K (1 at 2.69 and 2 at 2.83 Å) and 1 Cd at 2.83 Å", "O2": "3 Ac (2 at 2.50 and 1 at 2.52 Å) and 3 K (2 at 2.81 and 1 at 2.99 Å)", "O3": "1 Cd at 2.34 Å, 2 Ac at 2.52 and 2.57 Å and 3 K (1 at 2.80 and 2 at 2.96 Å)"}, "shortest_distances_of_other_pairs_Å": {"K–K": 3.69, "Cd–Ac": 3.69, "Ac–Ac": 3.69, "K–Cd": 3.77, "K–Ac": 3.77}, "lowest_mixture_of_other_formulas": [{"formula": "KAcO2", "space_group": "R-3m", "share_of_atoms": 0.75, "formation_energy_eV_per_atom": -2.775, "structure_is_by_analogy": true}, {"formula": "CdO", "space_group": "Fm-3m", "share_of_atoms": 0.125, "formation_energy_eV_per_atom": -1.257, "structure_is_from": "the Materials Project"}, {"formula": "K2O2", "space_group": "Cmce", "share_of_atoms": 0.125, "formation_energy_eV_per_atom": -1.18, "structure_is_from": "the Materials Project"}], "energy_above_that_mixture_meV_per_atom": 81}, "notes_on_the_results": {"notes": ["Through its 6 O, Cd shares edges with 6 Ac. Through its 6 O, each Ac shares edges with 2 Cd and 4 Ac. That count leaves out K.", "The magnetic order is undecided, since the lowest states are too close to rank with confidence.", "Its Fermi level lies about 0.2 eV below a gap of about 2.7 eV, with 1 hole between them for every 16 atoms. The crystal's carriers and moments are those of holes in its anions' p bands. A functional without exact exchange spreads such holes too far, and so can a hybrid on the same symmetric structure. A real crystal would probably trap them, on single anions or in bonds between two, and not be a magnetic metal."]}, "run_times": {"relaxation_and_ground_state": ["The learned potential PET-MAD, first guess at the structure, which DFT may not use (16 atoms): 15 s on 4 vCPUs (Intel Xeon).", "r²SCAN single point, 2 runs (16 atoms): 41 s (72 k-points, light settings) and 2.1 min (36 k-points, spin-polarised) on 4 vCPUs (Intel Xeon).", "r²SCAN single point, 16 runs (spin-polarised): from 18 s (16 atoms, 4×4×4 k-mesh, light settings) to 5.6 min (32 atoms, 405 k-points) on 16 vCPUs (Intel Xeon), summing to 25 min.", "r²SCAN relaxation (16 atoms, 5×5×5 k-mesh, spin-polarised, 17 steps): 5.8 min on 16 vCPUs (AMD EPYC).", "r²SCAN single point with band energies, 2 runs (16 atoms, 810 k-points, spin-polarised): 5.0 min (bands at 226 k-points) and 5.9 min (bands at 5 k-points) on 16 vCPUs (Intel Xeon).", "r²SCAN single point with density of states (16 atoms, 4×4×4 k-mesh, 8×8×8 k-mesh for the density of states, spin-polarised): 61 s on 16 vCPUs (Intel Xeon).", "r²SCAN+SOC single point with density of states (16 atoms, 4×4×4 k-mesh, 8×8×8 k-mesh for the density of states): 15 min on 16 vCPUs (Intel Xeon).", "Together these used 16 vCPU-hours."]}}